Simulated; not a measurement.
{"property": "formation energy and charge levels of a defect in a 2D semiconductor or insulator", "host": "monolayer PdSe₂ (pentagonal)", "formula": "PdSe2", "defect": "Re on a site of Pd", "symbol": "Re_Pd", "series": ["Atoms on a site of Pd, in monolayer PdSe₂, with what is put in changing", "Monolayers with Re on the site of a cation, with the host changing"], "method": "Plane-wave PAW DFT in our DFT code, on a free-standing monolayer that repeats only in its plane, with no symmetry and no vibrations. r²SCAN+rVV10 made 98 rough relaxations in a cell of 48 sites at one k-point, from different sites, remade bonds, random moves and net spins, and from the lowest neutral shapes among 120 relaxations in a learned potential. The search had no starts from the learned potential PET-MAD. In 3,051 other cases its starts gave a neutral form over 0.1 eV (4% of a typical gap) below the other first starts' in 1.0%, and such a form of another defect in 2.4%. That test covered only neutral states. r²SCAN+rVV10 relaxed the lowest few at each charge in the main cell of 72 sites at Γ, and HSE06, which has no dispersion here, relaxed the lowest few of those, and each charge's shape at the next. r²SCAN+rVV10 also tried HSE06's lowest. rev-vdW-DF2 relaxed only r²SCAN+rVV10's lowest, or failing that HSE06's. Each of these three functionals has its own lattice, which is held. Forces were brought under 0.025 eV/Å. The charges from −2 to +2 were tried. The screened hybrid is a single point on HSE06's structure. It is r²SCAN with a share of exact exchange that follows the sheet's calculated screening, from 7% at short range to 100% at long range. Spin–orbit coupling is only in the values that name it, which are single points with any moment along the normal. Each listed charge's lowest state in the main cell was tested by our DFT code's search for lower electronic states. A charged cell is corrected to a lone defect by our own form of the dielectric-slab correction (after Komsa and others, Phys. Rev. X 4, 031044), with r²SCAN+rVV10's static polarisabilities and the far atoms' potentials.", "lab_check_and_known_error": "This kind missed its lab check for levels, sites and ionisation energies, and passed it for the type of doping. The levels were measured by tunnelling in Mo and W dichalcogenides on substrates, while these sheets are free, and are themselves uncertain by 0.1 to 0.35 eV. With spin–orbit shifts added, HSE06's one-electron levels missed 21 measured depths by 0.30 eV on average (14% of the gap, against a mark of 10%), mostly by being shallower, and ordered 87% of clearly different pairs rightly. Its charge transition levels missed 12 by 0.29 eV (15%), the screened hybrid's by 0.27 (14%), and both ordered only 55% rightly. HSE06 had the measured type of doping in 24 of 26 cases, and the site, shape or spin in 10 of 14, some of them measured on thicker crystals, and two hosts' ionisation energies missed by 3% on average. Before doubtful measurements were set aside those were 25 of 29, 10 of 15 and, for three hosts, 6%. No formation energy was checked against a measurement. In r²SCAN+rVV10, and mostly in Mo and W dichalcogenides, a cell about twice as large moved formation energies and levels by 0.02 eV on average (under 1% of the mean energy or gap), though a shallow carrier's can move by 0.2. In that functional VASP repeated 49 formation energies to 0.02 eV on average (0.7% of their mean size), and 99 levels to under 0.01 eV (0.3% of the gap). In 59 cases from across this kind, a search with three times the starts found an HSE06 state that was over 0.1 eV lower (4% of a typical gap) at 10 of 195 charges, by up to 0.85 eV, though at none in a Mo or W dichalcogenide.", "definitions": "A defect counts as named while its guests stay near their sites and no other atom leaves its own by most of a bond. Other defects of the same atoms, such as swaps, weren't searched in full. Charge transition levels are thermodynamic, between the lowest shapes and spins found at each charge, and include the weakly screened energy of charging a sheet in vacuum. Of the band gaps, only the screened hybrid's and G₀W₀'s have that energy too, so a level just beyond another method's edge (a negative depth) can be inside a free sheet's gap. The screened hybrid's depths can be a few tenths of an eV too large, as its gap is mostly wider than G₀W₀'s and lacks spin–orbit coupling. A substrate or a dielectric would narrow the gap, and make donors and acceptors shallower. A carrier spreads over the cell if its mean weight on the outer half of the atoms is over 60% of that on all. A charge that is only such a carrier isn't counted, and a method that doesn't hold a charge has no value for its levels. A defect that is positive at mid-gap acts as a donor, and one that is negative as an acceptor, while a neutral one may still be a deep trap. There two charges are given where a level lies within 0.1 eV, and a neutral defect's spread carrier counts as given up. The screening length is 2π times the in-plane polarisability. One-electron levels are Kohn–Sham eigenvalues above that method's valence band, aligned by the far atoms with no charge correction. They're among the ten bands on either side of the last filled one, less those that spread over the cell. Without spin or spin–orbit coupling each holds two electrons. HSE06's solid reservoirs have r²SCAN+rVV10's cells, which are scaled to its own minimum unless they hold layers, chains or molecules. In a limit that is rich in one of the host's elements, the monolayer sets the other's, and no further compound is considered. A method in which the monolayer is unstable against its elements has no such limits. Heights count from the bent sheet, and nearest atoms are in Å from the defect's middle, with z along the normal. Moments are Hirshfeld's. A small v is a vacancy.", "notes": ["HSE06 suits metals poorly, so its formation energies that rest on metallic Pd are less sure, though the levels don't rest on that. In HSE06, r²SCAN+rVV10 and rev-vdW-DF2 that metal has a cohesion of about 3.0, 4.4 and 4.0 eV an atom.", "HSE06 suits metals poorly, so its formation energies that rest on metallic Re are less sure, though the levels don't rest on that. In HSE06, r²SCAN+rVV10 and rev-vdW-DF2 that metal has a cohesion of about 6.8, 8.0 and 8.1 eV an atom.", "Re_Pd(+1) is counted, in r²SCAN+rVV10 and the runs that start from it, with a net spin of 0 μB and another shape. There: One Re lies 0.10 Å along the normal and 0.92 Å sideways from a site of Pd, with 5 Se at 2.31, 2.38, 2.40, 2.57 and 2.84 Å and 1 Pd at 3.24 Å. Of the host's atoms, these have drawn apart: Se–Se from 2.39 to 3.44 Å. The sheet bends by 0.6 Å across the cell.", "At the charge +2, HSE06 didn't hold a further hole at the defect.", "In HSE06 the level to the charge -2 lies well inside the conduction band, and isn't listed.", "In HSE06 the charge +1 is stable over less than 0.15 eV, which is within the method's error.", "In HSE06 the charge -1 is stable over less than 0.15 eV, which is within the method's error."], "host_values": {"lattice_constants_Å": {"HSE06": [5.681, 5.846], "r²SCAN+rVV10": [5.642, 5.846], "rev-vdW-DF2": [5.678, 5.882]}, "bonds_in_HSE06_Å": {"Se–Se": [2.37], "Pd–Se": [2.43, 2.44]}, "band_gap_eV": {"HSE06": 2.21, "screened hybrid": 2.8, "r²SCAN+rVV10": 1.61, "rev-vdW-DF2": 1.39, "r²SCAN+rVV10 with spin–orbit coupling": 1.6, "G₀W₀ from r²SCAN, on HSE06's structure": 2.54}, "valence_band_from_the_vacuum_eV": {"HSE06": -5.97, "screened hybrid": -6.3, "r²SCAN+rVV10": -5.61, "rev-vdW-DF2": -5.6, "r²SCAN+rVV10 with spin–orbit coupling": -5.61}, "static_screening_length_in_r²SCAN+rVV10_Å": 28.5, "formation_energy_eV_per_formula_unit": {"HSE06": -1.3, "r²SCAN+rVV10": -0.51, "rev-vdW-DF2": -0.38}}, "formation_energy_when_neutral_eV": {"from hcp Re and fcc Pd": {"HSE06": 2.99, "r²SCAN+rVV10": 2.99, "rev-vdW-DF2": 3.28}, "on the two limits": "They are lower bounds, since a guest's own compounds with the host's elements may form first, which can raise them by several eV.", "Se-rich, with Re from hcp Re": {"HSE06": 1.69, "r²SCAN+rVV10": 2.49, "rev-vdW-DF2": 2.9}, "Pd-rich, with Re from hcp Re": {"HSE06": 2.99, "r²SCAN+rVV10": 2.99, "rev-vdW-DF2": 3.28}}, "charge_with_the_Fermi_level_at_mid_gap": {"HSE06": "0", "screened hybrid": "0", "r²SCAN+rVV10": "0", "rev-vdW-DF2": "0"}, "charges_stable_within_the_gap": {"HSE06": [1, 0, -1], "screened hybrid": [1, 0, -1]}, "charge_transition_levels": [{"transition": "(+1/0)", "caution": "Some of these results are doubtful; see the notes after them.", "from_the_vacuum_eV": {"HSE06": -5.84, "screened hybrid": -5.88, "r²SCAN+rVV10": -5.71, "rev-vdW-DF2": -5.31, "r²SCAN+rVV10 with spin–orbit coupling": -5.69}, "above_the_valence_band_eV": {"HSE06": 0.13, "screened hybrid": 0.42, "r²SCAN+rVV10": -0.1, "rev-vdW-DF2": 0.29, "r²SCAN+rVV10 with spin–orbit coupling": -0.08}, "below_the_conduction_band_eV": {"HSE06": 2.08, "screened hybrid": 2.38, "r²SCAN+rVV10": 1.71, "rev-vdW-DF2": 1.1, "r²SCAN+rVV10 with spin–orbit coupling": 1.69}, "notes_on_the_results": {"caution": ["At the charge +1, r²SCAN+rVV10 has another shape or spin than HSE06, and rev-vdW-DF2 starts from that."]}}, {"transition": "(0/-1)", "from_the_vacuum_eV": {"HSE06": -3.9, "screened hybrid": -4.06, "r²SCAN+rVV10": -4.13, "rev-vdW-DF2": -4.42, "r²SCAN+rVV10 with spin–orbit coupling": -4.13}, "above_the_valence_band_eV": {"HSE06": 2.07, "screened hybrid": 2.24, "r²SCAN+rVV10": 1.48, "rev-vdW-DF2": 1.18, "r²SCAN+rVV10 with spin–orbit coupling": 1.48}, "below_the_conduction_band_eV": {"HSE06": 0.14, "screened hybrid": 0.56, "r²SCAN+rVV10": 0.13, "rev-vdW-DF2": 0.21, "r²SCAN+rVV10 with spin–orbit coupling": 0.13}}], "agreement_of_the_methods": "HSE06, r²SCAN+rVV10 and rev-vdW-DF2 agree on the sign of the formation energy from the elements, and span 0.29 eV, or 9% of the largest. HSE06, screened hybrid, r²SCAN+rVV10 and rev-vdW-DF2 agree on its charge at mid-gap. From the vacuum, the 4 functionals' (+1/0) levels span 0.57 eV, or 26% of HSE06's gap. From the vacuum, the 4 functionals' (0/-1) levels span 0.52 eV, or 24% of HSE06's gap.", "states": [{"charge": 1, "method": "HSE06", "net_spin_μB": 4, "structure": "One Re lies on a site of Pd, with 4 Se at 2.52 Å. The sheet bends by 0.2 Å across the cell.", "largest_moments_μB": ["Re 3.34", "Se 0.06", "Se 0.05", "Se 0.05", "Se 0.05", "Se 0.05", "Se 0.05"], "Bader_charges_e": ["Re +1.02"], "one_electron_levels_in_the_gap_eV": {"HSE06": ["2.11: up, empty, 56% on Se, 43% on Pd", "0.85: down, empty, 46% on Re, 41% on Se, 13% on Pd", "1.37: down, empty, 52% on Re, 38% on Se, 11% on Pd", "1.62: down, empty, 54% on Re, 32% on Se, 14% on Pd", "1.76: down, empty, 70% on Re, 21% on Se, 9% on Pd"], "r²SCAN+rVV10 with spin–orbit coupling": ["0.59 (×2): empty", "0.92 (×2): empty", "1.12 (×2): empty", "1.36 (×2): empty", "1.54 (×2): empty"]}, "charge_correction_eV": 0.68, "nearest_atoms": ["Re 0.00 0.00 -0.02", "Se -0.59 2.30 0.83", "Se 0.58 -2.30 -0.86", "Se -2.25 -0.71 0.88", "Se 2.25 0.72 -0.91", "Se 3.44 -0.70 0.59", "Se -3.45 0.71 -0.61", "Se -0.61 -3.64 0.70", "Se 0.60 3.65 -0.72"], "next_states_found": [{"higher_by_eV": {"HSE06": 0.28}, "net_spin_μB": 2, "structure": "One Re lies 0.25 Å along the normal and 0.09 Å sideways from a site of Pd, with 4 Se at 2.31, 2.43 and 2.49 (×2) Å. The sheet bends by 0.2 Å across the cell."}, {"higher_by_eV": {"HSE06": 0.59}, "net_spin_μB": 0, "structure": "One Re lies 0.14 Å along the normal and 0.90 Å sideways from a site of Pd, with 5 Se at 2.30, 2.40 (×2), 2.57 and 2.82 Å and 1 Pd at 3.27 Å. Of the host's atoms, these have drawn apart: Se–Se from 2.37 to 3.41 Å. The sheet bends by 0.6 Å across the cell."}]}, {"charge": 0, "method": "HSE06", "net_spin_μB": 3, "structure": "One Re lies on a site of Pd, with 4 Se at 2.45 (×2) and 2.48 (×2) Å.", "largest_moments_μB": ["Re 2.61"], "Bader_charges_e": ["Re +0.80"], "one_electron_levels_in_the_gap_eV": {"HSE06": ["0.25: down, filled, 45% on Re, 43% on Se, 12% on Pd", "1.85: down, empty, 49% on Se, 28% on Re, 22% on Pd", "2.09: down, empty, 45% on Se, 28% on Re, 27% on Pd"], "r²SCAN+rVV10 with spin–orbit coupling": ["0.19: filled", "1.10: empty", "1.33: empty", "1.56: empty"]}, "nearest_atoms": ["Re 0.00 0.00 0.01", "Se 0.63 -2.27 -0.69", "Se -0.63 2.27 0.70", "Se 2.24 0.73 -0.76", "Se -2.24 -0.73 0.78", "Se -3.50 0.70 -0.67", "Se 3.51 -0.70 0.68"], "next_states_found": [{"higher_by_eV": {"HSE06": 0.86}, "net_spin_μB": 1, "structure": "One Re lies 0.17 Å along the normal and 0.91 Å sideways from a site of Pd, with 5 Se at 2.35, 2.37, 2.44, 2.57 and 2.87 Å and 1 Pd at 3.25 Å. Of the host's atoms, these have drawn apart: Se–Se from 2.37 to 3.31 Å. The sheet bends by 0.6 Å across the cell."}]}, {"charge": -1, "method": "HSE06", "net_spin_μB": 2, "structure": "One Re lies on a site of Pd, with 4 Se at 2.44 Å.", "largest_moments_μB": ["Re 2.03"], "Bader_charges_e": ["Re +0.66"], "one_electron_levels_in_the_gap_eV": {"HSE06": ["0.06: up, filled, 72% on Se, 27% on Pd", "0.35: up, filled, 50% on Se, 36% on Re, 15% on Pd", "0.65: up, filled, 48% on Se, 38% on Re, 14% on Pd", "0.06: down, filled, 72% on Se, 27% on Pd", "0.66: down, filled, 44% on Re, 44% on Se, 12% on Pd", "1.39: down, filled, 44% on Se, 41% on Re, 15% on Pd"], "r²SCAN+rVV10 with spin–orbit coupling": ["0.29: filled", "0.39: filled", "0.59: filled", "1.00: filled", "1.56: empty"]}, "charge_correction_eV": 0.65, "nearest_atoms": ["Re 0.00 0.00 -0.02", "Se -2.21 -0.73 0.70", "Se -0.67 2.23 0.71", "Se 2.21 0.73 -0.74", "Se 0.67 -2.23 -0.75", "Se 3.52 -0.71 0.73", "Se -3.53 0.71 -0.77"], "next_states_found": [{"higher_by_eV": {"HSE06": 0.38}, "net_spin_μB": 2, "structure": "One Re lies 0.16 Å along the normal and 0.67 Å sideways from a site of Pd, with 5 Se at 2.39, 2.44, 2.56 (×2) and 2.63 Å. Of the host's atoms, these have drawn apart: Se–Se from 2.37 to 3.35 Å. The sheet bends by 0.7 Å across the cell."}, {"higher_by_eV": {"HSE06": 0.63}, "net_spin_μB": 0, "structure": "One Se lies 1.09 Å outwards and 0.68 Å sideways from a site of Se, with 1 Re at 2.28 Å and 1 Pd at 2.44 Å. From it, that site's other neighbours are 1 Se at 3.50 Å. One Se lies 1.67 Å inwards and 0.56 Å sideways from a site of Se, with 1 Re at 2.38 Å, 1 Se at 2.45 Å and 1 Pd at 2.49 Å. One Re lies 0.34 Å along the normal and 0.55 Å sideways from a site of Pd, with 5 Se at 2.28, 2.38, 2.51 (×2) and 2.72 Å. The sheet bends by 0.8 Å across the cell."}]}], "lowest_neutral_shapes_of_the_search": [{"method": "r²SCAN+rVV10, roughly, in the small cell", "above_the_lowest_eV": 0.0, "net_spin_μB": 3, "structure": "One Re lies on a site of Pd, with 4 Se at 2.45 (×2) and 2.47 (×2) Å."}, {"method": "r²SCAN+rVV10, roughly, in the small cell", "above_the_lowest_eV": 0.28, "net_spin_μB": 1, "structure": "One Re lies 0.13 Å along the normal and 0.94 Å sideways from a site of Pd, with 5 Se at 2.35, 2.37, 2.43, 2.56 and 2.91 Å and 1 Pd at 3.24 Å. Of the host's atoms, these have drawn apart: Se–Se from 2.39 to 3.35 Å. The sheet bends by 0.4 Å across the cell."}, {"method": "r²SCAN+rVV10, roughly, in the small cell", "above_the_lowest_eV": 0.28, "net_spin_μB": 1, "structure": "One Re lies 0.10 Å along the normal and 0.72 Å sideways from a site of Pd, with 5 Se at 2.31, 2.49 (×2), 2.56 and 2.63 Å. Of the host's atoms, these have drawn apart: Se–Se from 2.39 to 3.47 Å. The sheet bends by 0.7 Å across the cell."}], "run_times": ["r²SCAN+rVV10 single point in our DFT code (48 atoms): 26 s on 4 vCPUs (AMD EPYC).", "r²SCAN+rVV10 rough relaxations of the search, up to eight in turn, in our DFT code, 23 runs (48 atoms): 80 to 2,744 s each on 4 vCPUs (AMD EPYC, AMD EPYC 9755, Intel Xeon).", "relaxations with a learned potential, and not DFT (48 atoms): 6 s on one shared H100.", "r²SCAN+rVV10 single point in our DFT code, 6 runs (72 atoms): 30 to 140 s each on 16 vCPUs (AMD EPYC, AMD EPYC 9755, Intel Xeon 6975P-C).", "r²SCAN+rVV10 relaxation in our DFT code, 18 runs (72 atoms): 153 to 568 s each on 16 vCPUs (AMD EPYC 9755).", "HSE06 single point in our DFT code (72 atoms): 16 s on one H200.", "HSE06 relaxation in our DFT code, 11 runs (72 atoms): 13 to 42 s each on one H100.", "HSE06 search for a lower electronic state in our DFT code, 4 runs (72 atoms): 25 to 35 s each on one H100.", "r²SCAN+rVV10 search for a lower electronic state in our DFT code, 8 runs (72 atoms): 224 to 918 s each on 16 vCPUs (AMD EPYC 9755, Intel Xeon 6975P-C, Intel Xeon Platinum 8488C).", "screened hybrid single point in our DFT code (72 atoms): 26 s on one H200.", "screened hybrid single point with a search for a lower electronic state in our DFT code, 4 runs (72 atoms): 69 to 111 s each on one H100.", "rev-vdW-DF2 single point in our DFT code (72 atoms): 23 s on 16 vCPUs (AMD EPYC).", "rev-vdW-DF2 relaxation with a search for a lower electronic state in our DFT code, 4 runs (72 atoms): 77 to 284 s each on 16 vCPUs (AMD EPYC 9755, Intel Xeon 6975P-C).", "r²SCAN+rVV10 spin–orbit single point in our DFT code (72 atoms): 11 s on one H200.", "r²SCAN+rVV10 spin–orbit single point with a search for a lower electronic state in our DFT code, 4 runs (72 atoms): 22 to 32 s each on one H100."]}